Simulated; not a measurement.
{"material": "amorphous SiO₂/largely crystalline HfO₂ with an oxide layer of 75% Pa and 25% B", "family": "dipole layers between amorphous silica and largely crystalline hafnia", "design": {"dopant": "B", "codopant": "Pa", "share": 75}, "added_cations_1e14_per_cm2": {"B": 1.81, "Pa": 5.44}, "method": "Learned potentials made this structure. NEP89 quenched the two films, and PET-MAD relaxed them, and then, with every mass set to 25 u, melted the middle of the stack at 5000 K, held it at 3200 K for 4.5 ps, cooled it to 1400 K in 9 ps and then to 100 K, and relaxed it. r²SCAN at 500 eV (PAW, Γ point, dipole correction) then relaxed it for up to 12 steps, towards 0.12 eV/Å. Atoms tagged 0 stayed where the potentials put them, and those tagged 2 moved as one body. The undoped stacks' and crystalline oxides' values were calculated beforehand in the DFT code, with the same PAW files. A threshold shift is the vacuum step of a blank, which is the same stack with a layer of HfO₂, less this stack's.", "check_against_measurements": "This method missed its check: for six elements, differences between mean shifts were 0.32 V off, where 0.25 was allowed and predicting no change gives 0.44. That supports a large change's direction, and not its size. The other quantities are unchecked. No measured shift was compared for B. No measured shift was compared for Pa.", "limits": "There is no silicon channel, gate metal or fixed charge, and the layer was put at the interface by hand. The potentials have no explicit long-range electrostatics. PET-MAD's energies favour large dipoles more than r²SCAN's do, so it probably exaggerates differences between layers. The slab's free faces can set its gap. The melt's height is fixed by an assumed volume for each oxide, which the added thickness mostly repeats.", "note": "This is one small glass. Its step scatters from glass to glass by 0.6 to 1.2 V, depending on the layer, so only the mean of many is a prediction. A state's shares are as the DFT code divides it among the atoms, and another division would give other shares.", "zero_of_the_shifts": "The blank only adds HfO₂ to HfO₂, which should shift nothing, yet its vacuum step lies 0.26 ± 0.05 V from that of the stack with no layer, for an unknown cause. So the zero of these shifts is unsure by about that much, and those from the blank were mostly more negative than the measured ones. This layer's mean shift is negative from the blank and positive from the stack with no layer, so the calculation doesn't show which way it moves a threshold.", "threshold_shift_of_all_cells_V": {"mean": -0.244, "standard_error": 0.064, "cells": 126, "mean_from_the_stack_with_no_layer": 0.022}, "r2SCAN": {"vacuum_step_hafnia_less_silica_eV": -2.176, "slab_gap_eV": 2.912, "highest_filled_state_shares": {"O": 0.93, "Si": 0.01, "Hf": 0.01, "Pa": 0.04, "B": 0.0}, "lowest_empty_state_shares": {"O": 0.13, "Si": 0.0, "Hf": 0.01, "Pa": 0.86, "B": 0.0}, "threshold_shift_V": 0.715, "largest_force_left_eV_per_angstrom": 0.087, "dopants": {"B": {"effective_coordination_number": 2.99, "oxygen_bond_angstrom": 1.367, "share_of_its_oxygens_on_Si": 0.5, "share_of_its_oxygens_on_Hf": 0.33}, "Pa": {"effective_coordination_number": 5.24, "oxygen_bond_angstrom": 2.163, "share_of_its_oxygens_on_Si": 0.48, "share_of_its_oxygens_on_Hf": 0.28}}, "Si_O_Si_bridges": 38, "oxygens_on_one_Si": 20, "O_O_bonds": 0}, "structure_from_the_learned_potentials": {"cell_angstrom": [10.5, 10.5, 30.0], "elements": "O Si O O O O O O O O O O O Si Si Si O O Si Si O O O O Si Si O Si Si O Si O Si O O O O Si O Si Si O O O Si O O O O O Si O O O O O O O Si O Si O Si O O Si Si Si Si O O O Hf O O Hf Hf O O O O O O O O O O O O Hf O O O Hf O Hf O O O O O O Hf O Hf O O Hf Hf Hf O O Hf O O O Hf Hf O O O O Hf O Hf Hf O Hf O Hf O Hf O O Hf Hf O O O Hf O O O Hf O O O O Pa Pa O O O O O Pa Pa O O Pa O O O O B B O O Pa O", "tags": "01100111000100001100110111110001100100111000001010010110000111100011001111121122222111212221111211212221112211212222112211212122112221122211121211111111111111111111111111", "positions_angstrom": [[9.02, 7.674, 6.366], [7.226, 7.369, 19.471], [3.243, 7.34, 11.089], [6.569, 7.898, 8.976], [5.704, 0.952, 8.017], [7.583, 10.469, 10.374], [9.878, 10.188, 10.764], [2.855, 1.687, 9.916], [7.184, 9.766, 6.428], [5.627, 4.313, 5.8], [6.888, 3.154, 7.684], [1.747, 5.269, 10.692], [9.786, 10.264, 6.325], [10.114, 6.482, 6.704], [3.222, 9.884, 6.646], [6.782, 3.162, 6.056], [7.861, 2.906, 14.918], [7.459, 5.507, 14.755], [4.653, 4.762, 7.065], [9.652, 3.538, 6.34], [4.862, 6.651, 13.187], [4.958, 9.972, 14.226], [3.261, 10.345, 8.198], [5.368, 2.563, 10.09], [4.745, 7.163, 11.644], [1.959, 6.811, 10.243], [1.887, 9.9, 10.484], [8.317, 4.264, 14.148], [9.175, 4.836, 8.962], [6.327, 1.685, 5.566], [5.993, 0.391, 6.493], [5.474, 8.628, 11.726], [0.59, 9.213, 11.18], [0.166, 2.249, 6.199], [3.303, 5.57, 6.641], [1.841, 3.217, 18.875], [5.41, 5.811, 8.031], [2.508, 6.942, 7.058], [8.435, 3.876, 12.579], [4.002, 2.194, 10.95], [7.729, 8.884, 9.729], [2.224, 7.022, 8.65], [3.272, 8.268, 6.565], [9.987, 6.098, 8.296], [8.67, 9.215, 6.856], [1.891, 0.118, 6.024], [8.091, 8.108, 11.118], [4.352, 3.371, 7.902], [4.471, 1.096, 12.061], [10.084, 5.055, 5.893], [0.534, 0.724, 6.728], [9.702, 4.306, 10.349], [1.067, 7.062, 6.346], [2.505, 5.914, 18.527], [5.585, 6.164, 10.662], [8.748, 9.251, 8.478], [8.274, 3.358, 5.484], [9.363, 3.619, 7.923], [5.638, 2.512, 8.49], [3.309, 3.436, 11.723], [4.082, 0.732, 13.603], [8.067, 7.65, 18.15], [9.578, 3.287, 11.58], [4.597, 10.316, 5.926], [0.81, 0.624, 8.357], [6.348, 6.304, 9.231], [1.951, 4.302, 12.001], [3.69, 2.949, 15.665], [2.168, 0.381, 9.247], [7.698, 5.417, 9.226], [0.533, 9.143, 12.781], [0.642, 7.686, 10.626], [0.819, 6.863, 17.853], [10.424, 8.164, 16.4], [7.28, 8.688, 20.512], [2.02, 0.715, 24.083], [1.964, 9.943, 20.327], [0.232, 5.951, 19.709], [3.769, 7.114, 24.515], [3.769, 9.921, 24.456], [7.268, 9.923, 24.463], [7.271, 1.864, 24.514], [3.769, 4.672, 24.461], [2.515, 0.356, 13.71], [7.295, 0.774, 20.804], [3.776, 6.046, 20.583], [9.009, 4.718, 22.507], [10.213, 0.735, 14.642], [9.018, 7.44, 22.699], [9.018, 0.718, 24.086], [5.518, 9.966, 22.502], [2.742, 10.116, 16.432], [3.763, 3.563, 20.766], [5.389, 10.224, 20.372], [0.146, 8.89, 20.856], [2.019, 5.966, 24.088], [10.01, 2.699, 16.729], [5.588, 1.142, 18.95], [9.008, 9.967, 22.501], [0.64, 0.425, 17.268], [7.267, 4.674, 24.469], [5.518, 4.718, 22.506], [5.52, 0.716, 24.087], [7.737, 0.087, 13.762], [5.541, 4.987, 20.409], [3.964, 2.319, 17.11], [3.769, 1.862, 24.513], [0.27, 3.302, 22.987], [0.107, 2.039, 18.557], [2.043, 4.793, 20.244], [2.017, 4.714, 22.505], [7.27, 3.591, 20.926], [3.771, 8.552, 22.984], [2.02, 2.187, 22.696], [5.519, 7.439, 22.702], [2.017, 9.962, 22.5], [3.786, 7.466, 19.029], [9.229, 4.767, 20.402], [0.267, 9.922, 24.453], [0.27, 7.114, 24.513], [3.759, 8.743, 20.789], [5.742, 6.717, 19.162], [0.27, 8.551, 22.983], [8.996, 3.354, 19.026], [7.269, 3.307, 22.99], [9.088, 10.206, 20.398], [7.271, 7.116, 24.516], [3.77, 3.303, 22.987], [0.338, 3.661, 20.95], [7.237, 2.235, 19.391], [0.271, 1.863, 24.512], [9.018, 5.968, 24.09], [5.522, 2.19, 22.701], [2.54, 8.049, 14.446], [0.534, 4.217, 15.897], [5.52, 5.967, 24.091], [9.019, 2.191, 22.699], [0.268, 4.672, 24.458], [4.144, 7.561, 16.761], [3.835, 2.26, 19.082], [5.081, 9.161, 18.605], [2.019, 7.436, 22.698], [3.706, 0.797, 20.659], [7.269, 8.556, 22.987], [6.676, 0.489, 16.468], [8.732, 0.842, 18.668], [2.51, 0.587, 18.613], [4.334, 4.451, 15.519], [1.15, 9.608, 14.717], [8.479, 1.037, 15.615], [4.394, 2.003, 14.55], [5.63, 3.641, 18.97], [9.841, 4.757, 14.487], [0.307, 0.813, 20.253], [8.985, 1.855, 11.061], [8.548, 7.022, 15.919], [3.454, 6.222, 14.838], [8.829, 7.936, 14.053], [2.225, 5.171, 13.345], [5.108, 9.456, 16.396], [1.657, 5.924, 16.181], [7.646, 6.084, 20.4], [2.089, 3.098, 15.443], [0.614, 3.33, 12.162], [8.816, 0.534, 10.742], [1.972, 0.189, 17.399], [1.932, 8.452, 18.842], [9.816, 5.617, 17.12], [7.132, 8.795, 13.023], [6.697, 8.285, 15.522]]}, "structure_after_r2SCAN": {"cell_angstrom": [10.5, 10.5, 30.0], "elements": "O Si O O O O O O O O O O O Si Si Si O O Si Si O O O O Si Si O Si Si O Si O Si O O O O Si O Si Si O O O Si O O O O O Si O O O O O O O Si O Si O Si O O Si Si Si Si O O O Hf O O Hf Hf O O O O O O O O O O O O Hf O O O Hf O Hf O O O O O O Hf O Hf O O Hf Hf Hf O O Hf O O O Hf Hf O O O O Hf O Hf Hf O Hf O Hf O Hf O O Hf Hf O O O Hf O O O Hf O O O O Pa Pa O O O O O Pa Pa O O Pa O O O O B B O O Pa O", "tags": "01100111000100001100110111110001100100111000001010010110000111100011001111121122222111212221111211212221112211212222112211212122112221122211121211111111111111111111111111", "positions_angstrom": [[9.02, 7.674, 6.366], [7.527, 7.124, 19.233], [3.235, 7.335, 11.092], [6.569, 7.898, 8.976], [5.704, 0.952, 8.017], [7.616, 10.417, 10.39], [9.875, 10.079, 10.931], [2.835, 1.7, 9.9], [7.184, 9.766, 6.428], [5.627, 4.313, 5.8], [6.888, 3.154, 7.684], [1.82, 5.215, 10.704], [9.786, 10.264, 6.325], [10.114, 6.482, 6.704], [3.222, 9.884, 6.646], [6.782, 3.162, 6.056], [8.014, 2.881, 14.85], [7.481, 5.474, 14.555], [4.653, 4.762, 7.065], [9.652, 3.538, 6.34], [4.951, 6.621, 13.097], [5.172, 9.854, 14.048], [3.261, 10.345, 8.198], [5.385, 2.578, 10.088], [4.759, 7.163, 11.573], [1.975, 6.759, 10.227], [1.885, 9.867, 10.451], [8.351, 4.226, 14.008], [9.175, 4.836, 8.962], [6.327, 1.685, 5.566], [5.993, 0.391, 6.493], [5.545, 8.587, 11.627], [0.641, 9.12, 11.163], [0.166, 2.249, 6.199], [3.303, 5.57, 6.641], [2.147, 2.97, 18.624], [5.41, 5.811, 8.031], [2.508, 6.942, 7.058], [8.456, 3.768, 12.469], [4.025, 2.149, 10.909], [7.734, 8.857, 9.711], [2.224, 7.022, 8.65], [3.272, 8.268, 6.565], [9.987, 6.098, 8.296], [8.67, 9.215, 6.856], [1.891, 0.118, 6.024], [8.107, 8.046, 11.089], [4.352, 3.371, 7.902], [4.503, 0.947, 11.892], [10.084, 5.055, 5.893], [0.534, 0.724, 6.728], [9.761, 4.312, 10.33], [1.067, 7.062, 6.346], [2.77, 5.68, 18.324], [5.55, 6.114, 10.621], [8.748, 9.251, 8.478], [8.274, 3.358, 5.484], [9.363, 3.619, 7.923], [5.638, 2.512, 8.49], [3.353, 3.354, 11.762], [4.232, 0.581, 13.444], [8.359, 7.479, 17.919], [9.63, 3.22, 11.484], [4.597, 10.316, 5.926], [0.81, 0.624, 8.357], [6.348, 6.304, 9.231], [1.984, 4.213, 11.989], [3.908, 2.781, 15.472], [2.168, 0.381, 9.247], [7.698, 5.417, 9.226], [0.797, 8.933, 12.744], [0.635, 7.612, 10.572], [1.076, 6.629, 17.692], [10.687, 7.929, 16.217], [7.572, 8.411, 20.294], [2.336, 0.431, 23.802], [2.269, 9.697, 20.073], [0.519, 5.692, 19.503], [4.085, 6.83, 24.234], [4.085, 9.637, 24.175], [7.584, 9.639, 24.183], [7.587, 1.58, 24.233], [4.085, 4.387, 24.18], [2.681, 0.203, 13.66], [7.641, 0.513, 20.498], [4.097, 5.774, 20.331], [9.325, 4.434, 22.226], [10.322, 0.424, 14.5], [9.334, 7.155, 22.419], [9.334, 0.433, 23.805], [5.834, 9.682, 22.221], [3.124, 9.882, 16.248], [4.083, 3.305, 20.501], [5.684, 9.976, 20.129], [0.449, 8.635, 20.571], [2.336, 5.682, 23.807], [10.294, 2.54, 16.425], [5.871, 0.893, 18.723], [9.324, 9.683, 22.221], [1.041, 0.266, 16.94], [7.583, 4.39, 24.188], [5.834, 4.434, 22.226], [5.836, 0.432, 23.806], [7.853, 0.029, 13.616], [5.862, 4.722, 20.135], [4.223, 2.068, 16.868], [4.085, 1.578, 24.233], [0.586, 3.018, 22.707], [0.422, 1.842, 18.256], [2.349, 4.526, 19.998], [2.333, 4.429, 22.224], [7.586, 3.307, 20.638], [4.087, 8.268, 22.704], [2.336, 1.903, 22.415], [5.836, 7.155, 22.421], [2.333, 9.678, 22.22], [4.086, 7.202, 18.794], [9.53, 4.48, 20.14], [0.583, 9.637, 24.172], [0.586, 6.83, 24.233], [4.064, 8.484, 20.529], [6.048, 6.473, 18.919], [0.586, 8.267, 22.703], [9.3, 3.099, 18.736], [7.585, 3.023, 22.71], [9.404, 9.948, 20.093], [7.587, 6.831, 24.235], [4.086, 3.019, 22.706], [0.64, 3.37, 20.668], [7.546, 1.966, 19.093], [0.587, 1.578, 24.232], [9.334, 5.684, 23.81], [5.838, 1.905, 22.421], [2.756, 7.875, 14.428], [0.734, 4.099, 15.552], [5.836, 5.683, 23.811], [9.336, 1.907, 22.419], [0.584, 4.388, 24.178], [4.419, 7.324, 16.598], [4.147, 2.013, 18.847], [5.376, 8.918, 18.382], [2.335, 7.152, 22.417], [4.016, 0.547, 20.442], [7.585, 8.272, 22.707], [6.919, 0.304, 16.324], [9.054, 0.59, 18.327], [2.846, 0.348, 18.401], [4.555, 4.283, 15.378], [1.358, 9.416, 14.656], [8.648, 0.974, 15.429], [4.602, 1.892, 14.311], [5.941, 3.392, 18.689], [9.854, 4.826, 14.339], [0.605, 0.556, 19.922], [9.076, 1.796, 10.942], [8.818, 6.829, 15.691], [3.659, 6.053, 14.744], [8.998, 7.903, 13.965], [2.19, 5.02, 13.388], [5.352, 9.277, 16.23], [1.894, 5.7, 16.03], [7.966, 5.812, 20.107], [2.309, 2.929, 15.274], [0.646, 3.236, 12.125], [8.856, 0.46, 10.751], [2.347, -0.003, 17.177], [2.228, 8.22, 18.59], [10.058, 5.418, 16.911], [7.193, 8.718, 12.958], [6.866, 8.129, 15.323]]}, "run_times": ["melt and quench of 2 cells with the learned potential PET-MAD, 64 runs (170 atoms): 2,174 to 5,826 s each on 4 vCPUs (AMD EPYC, Intel Xeon).", "r²SCAN relaxation, 128 runs (170 atoms): 224 to 2,794 s each on 16 vCPUs (AMD EPYC, Intel Xeon).", "HSE06 single point, 4 runs (170 atoms): 547 to 1,471 s each on 16 vCPUs (AMD EPYC, Intel Xeon)."]}